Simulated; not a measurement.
{"formula": "NiMo6Se8", "space_group": "P1", "property": "electric field gradients and quadrupole couplings", "method": {"name": "r²SCAN", "program": "our DFT code", "known_error": "In our tests on 74 crystals, 83 quadrupole couplings of various elements lay typically 10% from the measured ones, and within 25% four times in five, though small ones can be far off."}, "notes": ["The gradients are for atoms at rest. Vzz is the tensor's principal value of largest size. A coupling is the size of eQVzz/h, for the isotope's tabulated quadrupole moment Q (Stone, IAEA, INDC(NDS)-0833, 2021). A site's number counts its element's sites in the structure's order.", "The gradient at Ni is less sure than the known error says. In our repeats of gradients over 0.3 × 10²¹ V/m² that passed our other checks, our DFT code's and VASP's sizes differed by over a quarter at 17 of 48 sites of Ni and 12 of 44 of Ir, against 4% of all others."], "caution": "Some of these results are doubtful; see the notes after them.", "structure": {"cell": {"a": 6.771, "b": 6.803, "c": 6.812, "alpha": 88.69, "beta": 89.92, "gamma": 86.05}, "sites": [["Ni", "1a", 0, 0, 0], ["Mo", "1a", 0.0657, 0.9471, 0.3631], ["Mo", "1a", 0.2461, 0.2513, 0.492], ["Mo", "1a", 0.2897, 0.9123, 0.6979], ["Mo", "1a", 0.376, 0.0767, 0.1605], ["Mo", "1a", 0.4204, 0.73, 0.3867], ["Mo", "1a", 0.5957, 0.0433, 0.5088], ["Se", "1a", 0.0544, 0.2899, 0.1598], ["Se", "1a", 0.1039, 0.6249, 0.5591], ["Se", "1a", 0.238, 0.7462, 0.0552], ["Se", "1a", 0.452, 0.2315, 0.8041], ["Se", "1a", 0.5623, 0.3625, 0.3029], ["Se", "1a", 0.6223, 0.7169, 0.698], ["Se", "1a", 0.7203, 0.8812, 0.1814], ["Se", "1a", 0.944, 0.1249, 0.6766]], "relaxed_in": "r²SCAN", "starting_structure": "a calculated one from the Alexandria database"}, "values": {"sites": {"Ni": {"Vzz_1e21_V_per_m2": -5.66, "asymmetry": 0.2, "isotope": "61Ni", "quadrupole_coupling_size_MHz": 22.2, "highest_NQR_line_MHz": 11.2}, "Mo1": {"Vzz_1e21_V_per_m2": 5.35, "asymmetry": 0.78, "Vzz_axis": "at 77° to its shortest bond (to Ni)", "isotope": "95Mo", "quadrupole_coupling_size_MHz": 2.85, "highest_NQR_line_MHz": 0.781}, "Mo2": {"Vzz_1e21_V_per_m2": 1.36, "asymmetry": 0.91, "Vzz_axis": "at 85° to its shortest bond (to Se)", "isotope": "95Mo", "quadrupole_coupling_size_MHz": 0.721, "highest_NQR_line_MHz": 0.193}, "Mo3": {"Vzz_1e21_V_per_m2": 1.94, "asymmetry": 0.51, "Vzz_axis": "at 89° to its shortest bond (to Se)", "isotope": "95Mo", "quadrupole_coupling_size_MHz": 1.03, "highest_NQR_line_MHz": 0.296}, "Mo4": {"Vzz_1e21_V_per_m2": -4.04, "asymmetry": 0.67, "Vzz_axis": "towards a neighbouring Se", "isotope": "95Mo", "quadrupole_coupling_size_MHz": 2.15, "highest_NQR_line_MHz": 0.6}, "Mo5": {"Vzz_1e21_V_per_m2": 5.52, "asymmetry": 0.32, "Vzz_axis": "towards a neighbouring Se", "isotope": "95Mo", "quadrupole_coupling_size_MHz": 2.94, "highest_NQR_line_MHz": 0.864}, "Mo6": {"Vzz_1e21_V_per_m2": -3.95, "asymmetry": 0.58, "Vzz_axis": "at 17° to its shortest bond (to Se)", "isotope": "95Mo", "quadrupole_coupling_size_MHz": 2.1, "highest_NQR_line_MHz": 0.596}, "Se1": {"Vzz_1e21_V_per_m2": 8.92, "asymmetry": 0.25}, "Se2": {"Vzz_1e21_V_per_m2": -8.0, "asymmetry": 0.47}, "Se3": {"Vzz_1e21_V_per_m2": 7.19, "asymmetry": 0.57}, "Se4": {"Vzz_1e21_V_per_m2": 8.15, "asymmetry": 0.98}, "Se5": {"Vzz_1e21_V_per_m2": -8.66, "asymmetry": 0.7}, "Se6": {"Vzz_1e21_V_per_m2": 3.35, "asymmetry": 0.28}, "Se7": {"Vzz_1e21_V_per_m2": 15.2, "asymmetry": 0.73}, "Se8": {"Vzz_1e21_V_per_m2": -9.92, "asymmetry": 0.4}}}, "ground_state": {"method": "r²SCAN", "program": "our DFT code", "energy_above_hull_meV_per_atom": 36, "magnetic_order": "none"}, "notes_on_the_results": {"notes": ["By Löwdin's projections, Mo1's d orbitals hold 5.25 electrons, and dxy + dx²−y² − (dxz + dyz)/2 − dz² is +0.08, with z along the axis of Vzz; Mo4's d orbitals hold 5.24 electrons, and dxy + dx²−y² − (dxz + dyz)/2 − dz² is −0.17, with z along the axis of Vzz; Mo5's d orbitals hold 5.19 electrons, and dxy + dx²−y² − (dxz + dyz)/2 − dz² is +0.08, with z along the axis of Vzz. These counts move charge from anions to cations, so they compare only between sites with like neighbours, and to about 0.03 electron. A positive imbalance makes Vzz more positive, but uneven p orbitals, which aren't counted, often outweigh it.", "At Ni, Se1, Se2, Se3, Se4, Se5, Se6, Se7 and Se8, a coarser mesh of k-points may change the gradient by up to a quarter, or by 0.04 × 10²¹ V/m² where it is small.", "Where the asymmetry is near 1, Vzz's sign and axis say little.", "The remaining notes are on the crystal's structure and ground state.", "The ground state's bands, in r²SCAN, touch or overlap only slightly, and that functional can close a real gap."]}, "run_times": {"this_property": ["Our DFT code, r²SCAN single point with electric field gradients, 2 runs (15 atoms): 78 s (288 k-points) and 2.8 min (588 k-points) on 16 vCPUs (AMD EPYC).", "Our DFT code, r²SCAN single point (15 atoms, 288 k-points): 1.8 min on 16 vCPUs (AMD EPYC).", "Together these used 94 vCPU-minutes."]}}